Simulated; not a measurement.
{"series": "The residual resistivity of ZrSi2 (C49) with O between the sites", "what_changes": "their number", "about": "These values are gathered from the members' own records, and the series may have further members that aren't given here. A pair of members is compared in the methods that have both. The methods disagree on it if two put it in opposite orders, each by more than any stated margin, and it's otherwise too close to tell if one is within that margin. Signs are counted likewise. A percentage is null where the mean size is within the margin. Agreement between methods doesn't show that they're right.", "quantities": [{"quantity": "the residual resistivity, in µΩ·cm", "methods_and_checks": ["The Kubo–Greenwood formula on plane-wave DFT in VASP, with our own extrapolation from an added scattering rate η to none, in three random supercells of about 200 sites, with their atoms at rest after relaxations by a learned potential and then PBEsol. That potential alone chose the place between the sites. The cells' scatter leaves a value unsure by several per cent or more, in all the methods alike, so close members' order is unsure. We didn't calculate whether a crystal would hold so much disorder. We compared about 680 of our results with about 3 defects for each 100 sites, in PBEsol, with the dilute limit by another method and program, which they needn't match exactly. In hosts with ample carriers, about 530 defects with no spin gave a median of 0.99 times that limit, with four fifths between 0.78 and 1.22 times, and all between 0.3 and 2.5. Another 70 weak scatterers, whose limit is under 5 µΩ·cm, gave 0.8 to 2.3 times, and 34 that were run with spin 0.2 to 1.9. In semimetals and other hosts with few carriers, 46 gave 0.1 to 3.3 times. That leaves out the cases that we call unresolved and ten whose guests lay in another place, and no larger amount was compared. The functionals share these errors, so their spread is no bound on them. This method narrowly passed its lab check on crystals. r²SCAN (or PBEsol, for three with moments) was off by a factor of 1.32 on average, where our limit for passing is 1.35, against the measured residual resistivities of 21 crystals with 2 to 26% of vacancies or solutes. It gave 0.6 to 1.3 times the measured value, but 3.5 times for one nitride whose perfect crystal is unstable. It put in the right order all ten pairs that differ only in amount, and whose measured values differ by over 20%. None had interstitials or exchanged atoms, and none was of NiAl, TiN, Ru, Mo, Rh or Ir."], "members": [{"member": "2.9 for each 100 of all its sites", "note": "In r²SCAN, PBEsol and LDA the cells differ so much that the value is over 15% unsure. In r²SCAN, PBEsol and LDA a higher range of η moves the value by over 20%.", "r²SCAN": 68.3}, {"member": "5.9 for each 100 of all its sites", "r²SCAN": 102.0, "PBEsol": 105.0, "LDA": 105.0}, {"member": "11.8 for each 100 of all its sites", "r²SCAN": 162.0, "PBEsol": 162.0, "LDA": 162.0}]}]}